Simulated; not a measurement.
{"formula": "Mn2CoAl3", "space_group": "P4/mmm", "property": "surface energy and work function", "of": {"face": "(1 0 0)", "termination": "half a plane of Al, with Mn2Co at 1.40 Å beneath it as cut"}, "method": {"name": "r²SCAN on a slab", "program": "dft", "known_error": "In our r²SCAN tests on four faces of Fe and Ni, work functions were 0.25 to 1.0 eV too low, and Fe's mean surface energy matched measurement; other magnets' are untested."}, "notes": ["The slab was started in the crystal's magnetic order, and no other was tried at the face.", "The surface stress is rough: in our test on one face of a metal, it went from 0.8 to 1.9 N/m with the mesh and the thickness.", "The moments are sizes, for each element's outermost atoms, however deep those lie. Each is within a sphere whose radius is about 0.4 of its atom's shortest bond, so a change in that bond at the face changes the value by that alone.", "The cut leaves half of one plane on each side, and a face that ends in a whole plane can have very different values.", "The cut breaks 28.7 Mn–Al (2.65 to 2.67 Å), 14.4 Al–Al (2.80 to 2.85 Å), 14.4 Co–Al (2.44 Å), 7.2 Mn–Mn (2.80 Å) and 3.6 Co–Co (2.80 Å) bonds per nm², for the two new faces together.", "The slab is bare and stoichiometric. A learned potential (PET-OMat) chose its cut and starting positions, from which r²SCAN relaxed it. A reconstruction may have been missed, and no other thickness was tried.", "The remaining notes are on the crystal's structure and ground state.", "r²SCAN puts the magnetic metals Cr, Fe and Co too low in energy beside many of their compounds, so one that has been made can seem unstable, most of all where that element is among its competing phases.", "r²SCAN can give a metal moments that are too large, or that the real one lacks, and can choose the wrong order.", "r²SCAN's large moments on Mn made several metals' volumes over 5% too large in our tests."], "structure": {"cell": {"a": 2.798, "c": 9.961}, "sites": [["Mn", "2g", 0, 0, 0.3206], ["Co", "1a", 0, 0, 0], ["Al", "1d", 0.5, 0.5, 0.5], ["Al", "2h", 0.5, 0.5, 0.1431]], "relaxed_in": "r²SCAN", "starting_structure": "a calculated one from the Alexandria database", "slab": {"atoms": 48, "thickness_A": 11.2, "surface_cell": {"a": 2.8, "b": 19.92, "gamma": 90.0}}}, "values": {"surface_energy_J_per_m2": 2.19, "work_function_eV": 4.01, "tensile_surface_stress_averaged_over_directions_N_per_m": 1.3, "outer_atoms_move_out_from_slab_middle_A": {"Al": -0.06}, "moment_within_spheres_of_topmost_atoms_μB": {"Mn": {"least": 3.09, "greatest": 3.94}, "Co": 1.09}, "their_moment_within_spheres_in_the_crystal_μB": {"Mn": 3.11, "Co": 0.45}}, "ground_state": {"method": "r²SCAN", "program": "dft", "energy_above_hull_meV_per_atom": 14, "magnetic_order": "antiferromagnetic"}, "notes_on_the_results": {"notes": ["Another cut of this face gives 2.14 J/m², as the mean of its two sides.", "Another cut of this face gives 2.12 J/m²."]}, "run_times": {"this_property": ["The learned potential PET-OMat, first guess at the structure, which DFT may not use (12 atoms): 7 s on 4 vCPUs (AMD EPYC).", "The learned potential PET-OMat, screening and relaxations of candidate slabs, 4 runs: from 39 s (at most 96 atoms, 1 face) to 4.6 min (at most 96 atoms, 11 faces) on 16 vCPUs (AMD EPYC), summing to 8.1 min.", "r²SCAN relaxation in a fixed cell, 6 runs (spin-polarised, cell with vacuum): from 14 s (12 atoms, 169 k-points, 4 steps) to 3.6 min (48 atoms, 26 k-points, 5 steps) on 16 vCPUs (AMD EPYC), summing to 8.4 min.", "r²SCAN single point, 9 runs (spin-polarised): from 20 s (12 atoms, 1,600 k-points) to 2.6 min (12 atoms, 1,860 k-points) on 16 vCPUs (AMD EPYC), summing to 13 min.", "Together these used 7.8 vCPU-hours.", "These runs were for 6 cuts of its faces together."]}}